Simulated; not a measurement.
{"subject": "Segregation of Sn in place of Si to the (113) twin boundary of TiSi2 (C54)", "series": ["Guests in place of Si at the (113) twin boundary of TiSi2 (C54), in which the guest changes", "Sn in place of Si at the grain boundaries of TiSi2 (C54), in which the boundary changes"], "method": "Plane-wave PAW r²SCAN, at a cutoff of 360 eV, with no spin–orbit coupling, zero-point energy or entropy. The periodic cell has 144 sites and one guest for every 0.72 nm² of the boundary, 8.3 Å from its images. Its size is fixed, and its second boundary, whose atoms are held, is 14.3 Å away. The learned potential PET-MAD proposed forms at the boundary from 69 starts. r²SCAN relaxed 7 of those forms, mostly the likeliest to be lowest. The perfect crystal, in a cell of 96 sites, was searched likewise. Throughout, the perfect crystal included, the guest replaces one Si atom. It may prefer another sort of site, which isn't compared here. A guest beside a vacancy wasn't tried, and a large one may lie lower there. Relaxations ran to 0.015 eV/Å, looser than the program's default, on 5 k-points with a Gaussian smearing of 0.25 eV. Each energy is a single point on 28 k-points, at a smearing of 0.15 eV, with a search for lower electronic states, extrapolated to no smearing. In those the program solves a few k-points and interpolates to the rest, which isn't its default, and the search's trials take a coarser mesh. The other cells' meshes are about as dense. The other methods are such single points on r²SCAN's lowest structures, scaled to their own volume of TiSi2: PBEsol (330 eV, lengths × 0.996) and RPBE (330 eV, lengths × 1.0114). Neighbours are an element's atoms up to 1.25 times as far as its nearest. A segregation energy is a form's energy less that of the guest's lowest form in the perfect crystal, so a negative one means that the boundary binds it. Whether the guest would dissolve or precipitate isn't tested.", "known_errors": "In our tests on 6 cases in conducting compounds, twice the area moved the lowest segregation energy by 0.03 eV on average (3% of the mean size, and at most 0.05 eV), and the change in the work of separation by 0.02 eV on average (2% of the mean size, and at most 0.03 eV). Harder searches on other potentials found a form over 0.05 eV lower, in the bulk or at the boundary, in 1 of 20 random cases, and on the faces in 1 of 20. The wider cells were of NiAl, RuAl and TiN, the searches were in those, ZrN and TaN, and neither had a silicide or an antisite.", "lab_check": "Too few measurements could be compared to pass or fail our segregation energies in conducting compounds. Against the only one, a loosely measured free energy in NiAl, r²SCAN bound the guest too strongly, by 438% of the measured size.", "clean_boundary": {"method": "r²SCAN", "crystal": "C54", "disorientation_deg": 68.98, "energy_J_m2": 1.369, "excess_volume_A": 0.21, "work_of_separation_J_m2": 2.84, "roomiest_hole_radius_A": 2.13, "roomiest_hole_radius_in_the_bulk_A": 1.74, "repeat_in_coincidence_cells": 1, "found_by": "A search of 7,218 trials on interatomic potentials, ranked by the learned PET-MAD, varied the grains' slide, the boundary's number of atoms and its repeat, at the crystal's composition. r²SCAN relaxed the lowest candidates, and this is the lowest of those that ended soundly, or the simplest that ties with it. Another form lies within 3% of its energy."}, "in_the_perfect_crystal": [{"form": "in place of Si", "r²SCAN": {"site_without_the_guest": {"neighbours": "5 Si at a mean 2.66 Å and 5 Ti at a mean 2.67 Å", "Voronoi_volume_A3": 13.9}, "guest_to_neighbours_A": {"Ti": [2.64, 2.64, 2.8, 2.8, 2.84], "Si": [2.66, 2.66, 2.79, 2.85, 2.85, 3.18, 3.18, 3.2, 3.2]}, "guest_Voronoi_volume_A3": 15.2, "largest_move_of_the_host_A": 0.15, "guest_Bader_charge_e": -0.29}}], "at_the_boundary": [{"form": "in place of Si, 1.0 Å from the plane (the roomiest site)", "such_places_per_nm2": 2.79, "r²SCAN": {"site_without_the_guest": {"neighbours": "7 Si at a mean 2.86 Å and 5 Ti at a mean 2.83 Å", "Voronoi_volume_A3": 15.9}, "guest_to_neighbours_A": {"Si": [2.8, 2.81, 2.9, 2.93, 2.96, 2.99, 3.01, 3.17, 3.46], "Ti": [2.81, 2.85, 2.89, 2.94, 3.0]}, "guest_Voronoi_volume_A3": 17.3, "largest_move_of_the_host_A": 0.2, "guest_Bader_charge_e": -0.1, "segregation_energy_eV": -1.06}}, {"form": "in place of Si, 1.8 Å from the plane", "such_places_per_nm2": 2.79, "r²SCAN": {"site_without_the_guest": {"neighbours": "6 Si at a mean 2.78 Å and 5 Ti at a mean 2.71 Å", "Voronoi_volume_A3": 15.1}, "guest_to_neighbours_A": {"Ti": [2.65, 2.71, 2.81, 2.84, 2.95, 3.27], "Si": [2.7, 2.72, 2.87, 2.9, 2.93, 3.05, 3.34]}, "guest_Voronoi_volume_A3": 16.6, "largest_move_of_the_host_A": 0.17, "guest_Bader_charge_e": -0.34, "segregation_energy_eV": -0.49}}, {"form": "in place of Si, 2.1 Å from the plane", "such_places_per_nm2": 2.79, "r²SCAN": {"site_without_the_guest": {"neighbours": "5 Ti at a mean 2.66 Å and 6 Si at a mean 2.82 Å", "Voronoi_volume_A3": 14.6}, "guest_to_neighbours_A": {"Ti": [2.62, 2.71, 2.76, 2.85, 2.88], "Si": [2.71, 2.78, 2.82, 2.91, 3.02, 3.12, 3.13, 3.29, 3.32]}, "guest_Voronoi_volume_A3": 16.1, "largest_move_of_the_host_A": 0.19, "guest_Bader_charge_e": -0.25, "segregation_energy_eV": -0.33}}, {"form": "in place of Si, 3.5 Å from the plane", "such_places_per_nm2": 2.79, "r²SCAN": {"site_without_the_guest": {"neighbours": "5 Ti at a mean 2.67 Å and 7 Si at a mean 2.78 Å", "Voronoi_volume_A3": 13.9}, "guest_to_neighbours_A": {"Ti": [2.66, 2.71, 2.79, 2.81, 2.84], "Si": [2.71, 2.71, 2.83, 2.83, 2.85, 2.97, 3.07, 3.2, 3.27]}, "guest_Voronoi_volume_A3": 15.4, "largest_move_of_the_host_A": 0.24, "guest_Bader_charge_e": -0.23, "segregation_energy_eV": -0.11}}, {"form": "in place of Si, 2.7 Å from the plane", "such_places_per_nm2": 2.79, "r²SCAN": {"site_without_the_guest": {"neighbours": "5 Si at a mean 2.64 Å and 5 Ti at a mean 2.69 Å", "Voronoi_volume_A3": 14.1}, "guest_to_neighbours_A": {"Si": [2.6, 2.63, 2.76, 2.89, 2.95, 3.18, 3.23, 3.24], "Ti": [2.7, 2.73, 2.78, 2.86, 2.87]}, "guest_Voronoi_volume_A3": 15.9, "largest_move_of_the_host_A": 0.21, "guest_Bader_charge_e": -0.29, "segregation_energy_eV": -0.09}}, {"form": "in place of Si, 1.6 Å from the plane", "such_places_per_nm2": 2.79, "r²SCAN": {"site_without_the_guest": {"neighbours": "5 Si at a mean 2.54 Å and 4 Ti at a mean 2.68 Å", "Voronoi_volume_A3": 13.6}, "guest_off_that_site_A": 0.58, "guest_to_neighbours_A": {"Si": [2.62, 2.63, 2.83, 2.84, 2.97, 3.08], "Ti": [2.73, 2.78, 2.86, 3.02, 3.09]}, "guest_Voronoi_volume_A3": 17.0, "largest_move_of_the_host_A": 1.11, "guest_Bader_charge_e": -0.26, "segregation_energy_eV": 0.02}}, {"form": "in place of Si, 0.8 Å from the plane (the tightest site)", "such_places_per_nm2": 2.79, "r²SCAN": {"site_without_the_guest": {"neighbours": "5 Si at a mean 2.67 Å and 5 Ti at a mean 2.57 Å", "Voronoi_volume_A3": 13.5}, "guest_to_neighbours_A": {"Si": [2.62, 2.65, 2.69, 2.92, 3.08], "Ti": [2.64, 2.65, 2.67, 2.72, 2.75]}, "guest_Voronoi_volume_A3": 15.6, "largest_move_of_the_host_A": 0.24, "guest_Bader_charge_e": -0.66, "segregation_energy_eV": 0.5}}], "lowest_form": {"segregation_energy_eV": {"r²SCAN": -1.06, "PBEsol": -1.04, "RPBE": -1.02}, "agreement": "The methods agree on the sign. In r²SCAN, PBEsol and RPBE the boundary binds the guest. They span 0.04 eV, or 4% of the largest."}, "cohesion": {"method": "The cell is parted at a weak cut, though not the weakest, by 13 Å of vacuum, with a dipole correction, and relaxed. The change in the work of separation is the guest's energy on the faces less that in its lowest form at the boundary (Rice and Wang's measure), so a positive one strengthens it and a negative one embrittles it. This is ideal brittle parting, with no plasticity, and it matters only as far as the guest gathers there. r²SCAN relaxed 6 of the potential's forms on the faces.", "lab_check": "Too few measurements could be compared to pass or fail our changes to cohesion in conducting compounds. r²SCAN had the right sign for 0 of 2 guests that mechanical tests find to strengthen NiAl's boundaries, or for 2 of 2 with the guest left where the cut finds it. No other compound was checked.", "doubts": ["Some of these results are doubtful; see the notes after them."], "with_the_guest_in_its_lowest_form_on_or_just_under_either_face": {"form": "in place of Si, in the outermost plane of a face that ends in Si", "r²SCAN": {"site_without_the_guest": {"neighbours": "4 Si at a mean 2.61 Å and 3 Ti at a mean 2.69 Å"}, "guest_off_that_site_A": 0.45, "guest_to_neighbours_A": {"Si": [2.82, 2.89, 2.92, 3.02, 3.2, 3.46, 3.5], "Ti": [2.91, 2.96, 2.99]}, "largest_move_of_the_host_A": 0.44, "guest_Bader_charge_e": 0.03, "change_in_work_function_eV": -0.11, "segregation_energy_eV": -1.72}, "change_in_work_of_separation_eV_per_guest": {"r²SCAN": -0.65, "PBEsol": -0.63, "RPBE": -0.66}, "at_this_coverage": {"r²SCAN": {"J_m2": -0.15, "percent_of_the_clean_work": -5.1}}, "agreement": "The methods agree on the sign. In r²SCAN, PBEsol and RPBE it lowers the work of this parting, which may not be the easiest. They span 0.03 eV, or 5% of the largest."}, "with_the_guest_left_where_that_cut_finds_it": "the same form", "notes_on_the_results": {"doubts": ["So its faces are metastable, and the value of a guest that disturbs them is unsure by up to about 0.5 eV."]}}, "structure": {"about": "The lowest form at the boundary, relaxed in r²SCAN, in Å, from the guest outwards. The boundary is normal to z.", "cell": [[9.515, 0.0, 0.0], [3.6, 7.522, 0.0], [0.0, 0.0, 28.52]], "atoms": "Sn 0.00 0.00 0.00; Si 0.03 2.47 1.32; Ti -0.01 2.45 -1.37; Si 2.49 1.29 -0.20; Ti -2.39 -1.00 1.18; Ti -0.01 0.23 2.88; Si -2.60 1.26 -0.19; Si 0.01 -2.15 1.99; Ti 2.51 -1.02 1.16; Si -2.36 -1.21 -1.32; Si -0.01 0.22 -2.99; Ti -0.01 -2.15 -2.10; Si 2.41 -1.23 -1.33; Si 1.18 -2.95 -0.01; Si 2.31 1.35 2.19; Si -2.40 1.36 2.20; Si -2.24 1.29 -2.45; Si 2.50 1.27 -2.48; Ti -2.37 3.69 0.50; Ti 2.40 3.69 0.51; Si -2.36 -0.96 3.70; Si 2.41 -0.96 3.69; Ti 2.34 -0.95 -3.76; Ti -2.41 -0.94 -3.76; Si -3.57 -2.94 0.00; Si 4.73 0.13 0.15; Ti -1.15 3.11 3.50; Si -2.28 -3.34 -2.67; Si 2.37 -3.32 2.70; Si 1.21 1.96 4.32; Si -2.40 -3.31 2.71; Si -0.04 -2.06 4.48; Si -1.23 3.21 -3.54; Si 2.47 -3.37 -2.64; Ti 1.15 2.02 -4.38; Si 0.00 -2.05 -4.60; Si -1.22 0.85 5.04; Si -1.18 0.84 -5.16; Ti 4.74 2.36 -1.33; Si 4.78 2.42 1.32; Ti 4.75 0.23 2.86; Si -4.74 -2.15 1.98; Ti -4.77 -2.12 -2.05; Si 4.75 0.21 -2.98; Ti 3.60 3.11 3.50; Si -3.55 1.96 4.31; Si 3.54 3.19 -3.54; Ti 1.18 -0.30 5.82; Ti -3.60 2.01 -4.38; Si 1.12 -0.24 -5.91; Si 3.54 0.85 5.03; Si 3.58 0.83 -5.15; Ti 2.36 -3.20 5.24; Si 2.31 -3.16 -5.29; Ti -2.40 -3.20 5.25; Si -2.45 -3.15 -5.29; Ti -3.57 -0.30 5.83; Si -4.80 -2.06 4.47; Si -1.17 -1.44 6.62; Si -4.76 -2.04 -4.58; Si -1.16 3.16 6.05; Si -3.64 -0.25 -5.91; Ti -1.23 -1.40 -6.71; Ti -1.21 3.21 -6.10; Si 1.16 2.06 6.82; Si 1.20 2.06 -6.91; Si 3.59 -1.45 6.62; Ti 3.52 -1.40 -6.70; Si 3.60 3.16 6.04; Ti -1.20 0.91 7.58; Ti 3.55 3.20 -6.11; Si -1.26 0.95 -7.67; Si 1.13 -2.56 7.37; Si -3.60 2.06 6.81; Si 1.17 -2.55 -7.47; Si -3.56 2.06 -6.92; Ti 3.56 0.91 7.58; Si 1.21 -0.25 8.37; Si 3.49 0.95 -7.67; Ti 1.14 -0.20 -8.46; Si -3.62 -2.56 7.37; Si -3.59 -2.55 -7.47; Ti -1.22 -3.70 8.18; Si -3.55 -0.25 8.37; Si -1.27 -3.66 -8.24; Ti -3.62 -0.20 -8.46; Si -1.24 -1.33 9.13; Si 0.02 2.66 8.99; Si -1.21 -1.34 -9.25; Ti -0.03 2.71 -9.04; Si 3.51 -1.33 9.13; Si 3.54 -1.34 -9.25; Si 2.33 1.55 9.70; Si -2.43 1.55 9.70; Si 2.36 1.56 -9.82; Si -2.40 1.57 -9.82; Ti 1.18 -2.52 9.90; Si 1.12 -2.45 -9.96; Ti -0.02 0.45 10.51; Si 4.78 2.66 8.99; Ti 4.72 2.70 -9.04; Si -0.09 0.47 -10.59; Ti -5.98 -3.70 8.18; Ti -3.57 -2.52 9.90; Si -6.03 -3.66 -8.24; Si -3.64 -2.45 -9.96; Si -1.20 -3.71 10.75; Ti -1.28 -3.61 -10.78; Ti 4.74 0.45 10.51; Si 2.34 -0.71 11.30; Si -2.42 -0.71 11.30; Si 4.67 0.47 -10.59; Ti 2.33 -0.72 -11.41; Ti -2.43 -0.72 -11.42; Si -0.04 2.83 -11.58; Si -0.17 -1.78 11.80; Si -0.12 2.86 11.65; Si -0.02 -1.84 -12.07; Ti -2.38 1.62 12.24; Ti 2.38 1.62 12.24; Si 2.31 1.65 -12.32; Si -2.45 1.65 -12.32; Si 4.71 2.83 -11.58; Si -5.96 -3.71 10.75; Si 4.64 2.86 11.65; Ti -6.04 -3.61 -10.78; Si -4.93 -1.78 11.80; Si -0.03 0.67 12.94; Si -4.78 -1.84 -12.07; Ti -0.13 0.52 -13.12; Ti 2.34 -2.85 12.94; Ti -2.42 -2.85 12.94; Si 2.29 -2.90 -12.95; Si -2.47 -2.90 -12.95; Si 4.73 0.67 12.94; Ti 4.63 0.52 -13.12; Si 0.03 -1.74 14.06; Ti -1.24 3.37 -13.76; Si 2.35 -0.65 -14.09; Si -2.40 -0.65 -14.09; Si 1.12 2.47 14.24; Ti 3.52 3.37 -13.76; Si -4.73 -1.74 14.06; Si 5.87 2.47 14.24"}, "run_times": ["relaxations with the learned potential PET-MAD, which propose the guest's sites, 3 runs (96 to 144 atoms): 73 to 341 s each on 16 vCPUs (AMD EPYC, Intel Xeon).", "r²SCAN relaxation, 21 runs (96 to 144 atoms): 70 to 482 s each on 8 vCPUs (AMD EPYC, AMD EPYC 9755, Intel Xeon, Intel Xeon 6975P-C).", "r²SCAN single point, with a search for lower electronic states, in the DFT code, 2 runs (96 atoms): 284 to 349 s each on 8 vCPUs (AMD EPYC, Intel Xeon).", "PBEsol stresses of the perfect crystal, for its lattice, in the DFT code (6 atoms): 76 s on 16 vCPUs (AMD EPYC).", "PBEsol single point, with a search for lower electronic states, in the DFT code, 2 runs (96 atoms): 149 to 220 s each on 8 vCPUs (AMD EPYC, AMD EPYC 9755).", "RPBE stresses of the perfect crystal, for its lattice, in the DFT code (6 atoms): 59 s on 16 vCPUs (AMD EPYC).", "RPBE single point, with a search for lower electronic states, in the DFT code, 2 runs (96 atoms): 164 to 166 s each on 8 vCPUs (AMD EPYC 9755, Intel Xeon).", "r²SCAN single point, with a search for lower electronic states, in the DFT code (144 atoms): 31 s on one H200.", "r²SCAN single point, with a search for lower electronic states, in the DFT code, 10 runs (144 atoms): 28 to 70 s each on one H100.", "PBEsol single point, with a search for lower electronic states, in the DFT code, 3 runs (144 atoms): 22 to 26 s each on one H100.", "PBEsol single point, with a search for lower electronic states, in the DFT code (144 atoms): 20 s on one H200.", "RPBE single point, with a search for lower electronic states, in the DFT code, 2 runs (144 atoms): 24 to 39 s each on one H100.", "RPBE single point, with a search for lower electronic states, in the DFT code, 2 runs (144 atoms): 18 to 22 s each on one H200."]}